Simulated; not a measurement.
{"formula": "C6H11Cl3O2", "space_group": "P2_1", "property": "Bader charges", "method": {"name": "r²SCAN+rVV10, with Bader's analysis of the density", "program": "our DFT code", "known_error": "In our tests on over 100 crystals, our DFT code's and VASP's mean charges of an element differed by 0.01 e in the median, and by about 0.3 e at most, in perchlorates, where our DFT code's match a calculation with all the electrons."}, "notes": ["Sites are numbered by element in the order of the structure's list, and are given only where an element's atoms differ by 0.05 e or more.", "A Bader charge is not an oxidation state: in a salt it's usually smaller, and in an alloy it also counts how the atoms share the space.", "Our own script averages the atoms' charges, and gives any maximum of the density on a bond between two like atoms of a non-metal or metalloid to those atoms.", "The remaining notes are on the crystal's structure and ground state.", "Another structure of this formula, in space group P2_1/c, lies 6 meV per atom below the crystal.", "In a crystal of molecules, the gap in r²SCAN+rVV10 was typically 35 to 45% narrower than by G₀W₀ in our tests."], "values": {"mean_charges_e": {"C": 0.23, "H": 0.17, "O": -1.19, "Cl": -0.29}, "charges_of_unlike_sites_e": {"C1": 0.1, "C2": 0.53, "C3": 0.53, "C4": 0.13, "C5": 0.13, "C6": -0.01, "H1": 0.62, "H2": 0.64, "H3": 0.11, "H4": 0.1, "H5": 0.06, "H6": 0.08, "H7": 0.08, "H8": 0.03, "H9": 0.02, "H10": 0.06, "H11": 0.03}, "mean_basin_volumes_Å3": {"C": 7.3, "H": 5.1, "O": 14.9, "Cl": 29.8}}, "structure": {"cell": {"a": 7.838, "b": 5.933, "c": 9.532, "beta": 96.85}, "sites": [["C", "2a", 0.0432, 0, 0.1984], ["C", "2a", 0.0637, 0.626, 0.704], ["C", "2a", 0.1702, 0.835, 0.2762], ["C", "2a", 0.189, 0.8002, 0.7776], ["C", "2a", 0.2963, 0.9094, 0.6728], ["C", "2a", 0.4284, 0.7587, 0.6175], ["H", "2a", 0.0412, 0.7262, 0.4324], ["H", "2a", 0.0848, 0.3779, 0.3725], ["H", "2a", 0.0409, 0.4126, 0.8831], ["H", "2a", 0.1163, 0.9302, 0.8252], ["H", "2a", 0.1374, 0.4972, 0.655], ["H", "2a", 0.2073, 0.9771, 0.5865], ["H", "2a", 0.2398, 0.749, 0.1997], ["H", "2a", 0.2627, 0.9262, 0.3504], ["H", "2a", 0.3644, 0.6136, 0.5636], ["H", "2a", 0.4786, 0.1988, 0.2966], ["H", "2a", 0.496, 0.8486, 0.5411], ["O", "2a", 0.0444, 0.2334, 0.4075], ["O", "2a", 0.0831, 0.6668, 0.3467], ["Cl", "2a", 0.1687, 0.1958, 0.1077], ["Cl", "2a", 0.3243, 0.6734, 0.9216], ["Cl", "2a", 0.3986, 0.1586, 0.7535]], "relaxed_in": "r²SCAN+rVV10", "starting_structure": "a measured one from the Crystallography Open Database"}, "ground_state": {"method": "r²SCAN+rVV10", "program": "our DFT code", "energy_above_hull_meV_per_atom": 160, "magnetic_order": "none"}, "notes_on_the_results": {"notes": ["The remaining notes are on the crystal's structure and ground state.", "Its volume ends 7% smaller than in the measured structure from which it began. The calculation leaves out thermal and zero-point expansion."]}, "run_times": {"this_property": ["Our DFT code, r²SCAN+rVV10 single point with Bader charges (44 atoms, 96 k-points): 26 s on 16 vCPUs (AMD EPYC)."]}}